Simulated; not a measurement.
{"material": "amorphous Si₀.₆Al₀.₄O₁.₈ on Ge", "family": "amorphous insulators on silicon, germanium and other cubic channels", "design": {"channel": "Ge", "host": "Si", "guest": "Al", "share": 0.4, "nitrogen": 0}, "what": "one cell of amorphous Si₀.₆Al₀.₄O₁.₈", "formula": "Al16O72Si24", "method": "Quenched from the melt with the learned potential PET-MAD, which also gave the vibrations, and relaxed with its cell in r²SCAN (our DFT code). The gap with vibrations is from one snapshot, so its difference from the gap at rest is noisy. A gap is at Γ. It passes over one filled level for every 20 anions, and up to as many empty ones that are spread over fewer than ten atoms. The optical permittivity is from r²SCAN in VASP.", "check_against_measurements": {"summary": "This method failed its check, against internal photoemission from one group on 12 channels and photoemission from seven groups on silicon. Between channels, a change in the insulator's conduction edge over the channel's valence edge was 0.68 eV off (root mean square), where 0.5 was allowed and predicting no change gives 0.70. A change of insulator was 0.69 eV off for electrons, against 0.64, and 0.87 for holes, against 0.92. Without silica, both were about twice as far off as predicting no change. Against internal photoemission, the conduction edges of insulators other than silica lay 0.5 eV too low on silicon, on average, and 0.5 eV too high on germanium. Barriers for holes were 0.7 eV too high on average, and Al₂O₃'s and HfO₂'s on silicon 0.9 to 2.3 eV too high. Nine of the alloy channels weren't compared, SiGe among them. The channel's gap, which the barrier for electrons subtracts, is unchecked, as are the density, the permittivity and the bonds.", "properties": {}}, "caveats": ["By our own rule, a cell is partly crystallised if its cations' strongest Bragg peak is over half a perfect crystal's. Glassy ones have 0.15 to 0.4 of it, and some lie between.", "The hybrid's gaps of these glasses can miss those of real films by about 2 eV either way. Silica's is 9.9 eV against a measured 8.9 (Afanas'ev and Stesmans, 2000)."], "quench_ps": 13.8, "partly_crystallised": false, "density_g_cm3": 2.287, "optical_permittivity_zz": 2.185, "gap_ev": {"r2scan": 5.149, "hse06": 6.244, "dielectric_dependent_pbe0": 9.144, "dielectric_dependent_pbe0_with_vibrations": 8.674}, "cations": {"Al": {"anions_around": 4.438, "median_bond_angstrom": 1.805}, "Si": {"anions_around": 4.0, "median_bond_angstrom": 1.618}}, "largest_force_left_ev_angstrom": 0.043, "structure_from_learned_potential": {"lattice_angstrom": [[11.967, 0.0, 0.0], [0.0, 11.967, 0.0], [0.0, 0.0, 11.967]], "sites_fractional": [["O", 0.3236, 0.1329, 0.4032], ["O", 0.0156, 0.8588, 0.8757], ["O", 0.9548, 0.3262, 0.4043], ["O", 0.8207, 0.4343, 0.2683], ["Si", 0.5927, 0.1722, 0.2766], ["Si", 0.663, 0.2294, 0.0607], ["Al", 0.5624, 0.2172, 0.6721], ["Si", 0.5281, 0.0711, 0.8966], ["O", 0.3479, 0.5852, 0.0065], ["O", 0.5633, 0.7596, 0.4384], ["O", 0.2116, 0.8771, 0.7684], ["Si", 0.8227, 0.3365, 0.9095], ["O", 0.4799, 0.1917, 0.5395], ["O", 0.7223, 0.7965, 0.7459], ["O", 0.0928, 0.1995, 0.5166], ["Si", 0.6185, 0.7057, 0.7437], ["Al", 0.3184, 0.984, 0.4717], ["O", 0.899, 0.6717, 0.9286], ["O", 0.0409, 0.9683, 0.6383], ["Al", 0.0194, 0.3225, 0.0402], ["O", 0.3683, 0.478, 0.2103], ["Al", 0.0281, 0.2907, 0.7707], ["O", 0.5255, 0.4741, 0.8642], ["Si", 0.625, 0.4555, 0.7779], ["O", 0.1902, 0.9733, 0.9638], ["O", 0.2177, 0.7616, 0.3191], ["Si", 0.2848, 0.5108, 0.1079], ["O", 0.6158, 0.6326, 0.258], ["O", 0.193, 0.7501, 0.9435], ["O", 0.9709, 0.3326, 0.641], ["O", 0.4643, 0.5603, 0.3921], ["O", 0.0119, 0.74, 0.2805], ["O", 0.4289, 0.7457, 0.2729], ["Al", 0.1209, 0.7899, 0.4214], ["O", 0.5943, 0.3543, 0.6944], ["O", 0.7374, 0.4202, 0.8486], ["O", 0.0333, 0.5155, 0.3328], ["O", 0.904, 0.2649, 0.8353], ["O", 0.1378, 0.2012, 0.7327], ["Si", 0.1491, 0.8665, 0.8857], ["Si", 0.6815, 0.6916, 0.1518], ["Si", 0.9492, 0.403, 0.292], ["O", 0.0125, 0.3685, 0.1804], ["Si", 0.9757, 0.9727, 0.5252], ["O", 0.3462, 0.6437, 0.8118], ["O", 0.6077, 0.0759, 0.3681], ["O", 0.3032, 0.4037, 0.8373], ["O", 0.5152, 0.1212, 0.7732], ["Si", 0.9171, 0.7467, 0.1842], ["O", 0.6356, 0.355, 0.1045], ["Si", 0.2312, 0.335, 0.925], ["Al", 0.7534, 0.028, 0.6172], ["Si", 0.3191, 0.7043, 0.9275], ["O", 0.2506, 0.0577, 0.5985], ["O", 0.9457, 0.6142, 0.1386], ["O", 0.0573, 0.1847, 0.0516], ["O", 0.5706, 0.7102, 0.867], ["Si", 0.3193, 0.8232, 0.2616], ["Al", 0.3487, 0.0874, 0.2556], ["O", 0.2478, 0.5255, 0.3859], ["Si", 0.3673, 0.477, 0.3466], ["Si", 0.7322, 0.906, 0.8269], ["O", 0.7873, 0.7574, 0.2132], ["Al", 0.8625, 0.5658, 0.0215], ["O", 0.6484, 0.5764, 0.7128], ["O", 0.1848, 0.586, 0.1499], ["O", 0.6044, 0.7809, 0.0884], ["Si", 0.3706, 0.2433, 0.4752], ["O", 0.2732, 0.0695, 0.1323], ["O", 0.6775, 0.1511, 0.1706], ["O", 0.4666, 0.1629, 0.2292], ["Si", 0.919, 0.8021, 0.9516], ["Al", 0.1805, 0.119, 0.0248], ["O", 0.5353, 0.7661, 0.6504], ["O", 0.0944, 0.3525, 0.9002], ["Al", 0.3907, 0.514, 0.8608], ["O", 0.7802, 0.2427, 0.996], ["O", 0.1098, 0.4287, 0.5177], ["O", 0.9005, 0.4217, 0.9916], ["Si", 0.1905, 0.1819, 0.6129], ["Al", 0.5692, 0.0664, 0.5036], ["Si", 0.5522, 0.8443, 0.5425], ["Al", 0.6895, 0.3864, 0.2347], ["Al", 0.5447, 0.8141, 0.9616], ["Al", 0.3235, 0.9484, 0.0352], ["O", 0.2406, 0.3977, 0.0492], ["O", 0.7303, 0.5913, 0.0768], ["O", 0.1004, 0.6583, 0.4865], ["O", 0.2609, 0.207, 0.9414], ["Al", 0.069, 0.6138, 0.223], ["O", 0.6631, 0.1385, 0.5983], ["O", 0.3397, 0.9483, 0.3238], ["Si", 0.1258, 0.5362, 0.4417], ["O", 0.6548, 0.9339, 0.5515], ["O", 0.2996, 0.8497, 0.1355], ["O", 0.3965, 0.8124, 0.9577], ["O", 0.584, 0.1681, 0.971], ["Al", 0.1813, 0.931, 0.6424], ["O", 0.3859, 0.3517, 0.3971], ["O", 0.6236, 0.2966, 0.325], ["O", 0.7788, 0.007, 0.7557], ["O", 0.8058, 0.8741, 0.9336], ["Si", 0.0253, 0.3207, 0.5209], ["O", 0.953, 0.8265, 0.0823], ["O", 0.862, 0.0346, 0.5223], ["Si", 0.5182, 0.6751, 0.3423], ["O", 0.2221, 0.8725, 0.5124], ["O", 0.0168, 0.8977, 0.4272], ["O", 0.428, 0.02, 0.9658], ["O", 0.4586, 0.9501, 0.5216], ["O", 0.6071, 0.9433, 0.8878], ["O", 0.2866, 0.271, 0.5768]]}, "structure_after_r2scan": {"lattice_angstrom": [[12.047, 0.044, -0.182], [0.044, 11.229, -0.146], [-0.182, -0.146, 12.124]], "sites_fractional": [["O", 0.3178, 0.1211, 0.4064], ["O", 0.0152, 0.8675, 0.8813], ["O", 0.9515, 0.33, 0.4043], ["O", 0.8218, 0.4558, 0.2715], ["Si", 0.5893, 0.1964, 0.2778], ["Si", 0.6626, 0.243, 0.0635], ["Al", 0.5502, 0.2122, 0.6825], ["Si", 0.5306, 0.0777, 0.9029], ["O", 0.3393, 0.5639, 0.0116], ["O", 0.5786, 0.756, 0.4114], ["O", 0.2033, 0.8555, 0.7614], ["Si", 0.8305, 0.3222, 0.9147], ["O", 0.4721, 0.1905, 0.548], ["O", 0.7261, 0.8021, 0.7466], ["O", 0.0802, 0.1773, 0.52], ["Si", 0.6194, 0.7142, 0.7382], ["Al", 0.3248, 0.9705, 0.4707], ["O", 0.9127, 0.6713, 0.9356], ["O", 0.0522, 0.976, 0.6271], ["Al", 0.0385, 0.3267, 0.051], ["O", 0.3475, 0.465, 0.2156], ["Al", 0.0235, 0.283, 0.7703], ["O", 0.5418, 0.4801, 0.8894], ["Si", 0.6303, 0.4556, 0.7956], ["O", 0.1994, 0.9571, 0.9604], ["O", 0.1918, 0.749, 0.3033], ["Si", 0.2682, 0.4991, 0.1101], ["O", 0.6154, 0.6097, 0.2372], ["O", 0.1811, 0.7239, 0.9319], ["O", 0.9696, 0.3305, 0.6408], ["O", 0.4738, 0.5441, 0.3864], ["O", 0.9926, 0.7659, 0.2964], ["O", 0.414, 0.7178, 0.2693], ["Al", 0.1042, 0.8112, 0.412], ["O", 0.5805, 0.3562, 0.711], ["O", 0.7471, 0.4138, 0.8541], ["O", 0.0411, 0.5266, 0.3337], ["O", 0.9047, 0.2471, 0.8336], ["O", 0.1379, 0.1952, 0.7317], ["Si", 0.1468, 0.8518, 0.8782], ["Si", 0.6785, 0.6957, 0.1376], ["Si", 0.948, 0.4137, 0.2935], ["O", 0.0112, 0.3639, 0.1891], ["Si", 0.0028, 0.0354, 0.5173], ["O", 0.3453, 0.6175, 0.8155], ["O", 0.6201, 0.1071, 0.3753], ["O", 0.3176, 0.3745, 0.8493], ["O", 0.4956, 0.1215, 0.7822], ["Si", 0.9069, 0.7627, 0.191], ["O", 0.6481, 0.38, 0.1001], ["Si", 0.2277, 0.3149, 0.9214], ["Al", 0.7686, 0.0372, 0.6127], ["Si", 0.3089, 0.6821, 0.9266], ["O", 0.263, 0.0463, 0.604], ["O", 0.9481, 0.6251, 0.1502], ["O", 0.0604, 0.1761, 0.052], ["O", 0.5517, 0.7407, 0.8453], ["Si", 0.3058, 0.8028, 0.2555], ["Al", 0.3493, 0.0793, 0.2598], ["O", 0.2523, 0.537, 0.4018], ["Si", 0.3605, 0.4737, 0.3497], ["Si", 0.7425, 0.9201, 0.8259], ["O", 0.7752, 0.7699, 0.2096], ["Al", 0.8749, 0.5655, 0.0278], ["O", 0.6539, 0.5757, 0.7267], ["O", 0.1697, 0.5834, 0.1428], ["O", 0.5918, 0.7829, 0.0789], ["Si", 0.3619, 0.2377, 0.4816], ["O", 0.2813, 0.0588, 0.1319], ["O", 0.6663, 0.1616, 0.1719], ["O", 0.4613, 0.1662, 0.2417], ["Si", 0.9234, 0.8114, 0.9593], ["Al", 0.1795, 0.102, 0.0285], ["O", 0.5523, 0.7559, 0.6244], ["O", 0.0964, 0.3469, 0.8912], ["Al", 0.4031, 0.4914, 0.8732], ["O", 0.7759, 0.229, 0.9955], ["O", 0.1084, 0.4305, 0.5191], ["O", 0.9125, 0.4127, 0.9964], ["Si", 0.1917, 0.1699, 0.6176], ["Al", 0.5769, 0.0736, 0.5012], ["Si", 0.5716, 0.8393, 0.5223], ["Al", 0.6814, 0.4357, 0.2316], ["Al", 0.53, 0.8356, 0.9552], ["Al", 0.3282, 0.9306, 0.0364], ["O", 0.2154, 0.3782, 0.0515], ["O", 0.739, 0.5963, 0.0652], ["O", 0.0922, 0.6765, 0.4886], ["O", 0.2594, 0.1803, 0.9397], ["Al", 0.0789, 0.643, 0.2344], ["O", 0.6574, 0.1384, 0.6126], ["O", 0.336, 0.9302, 0.3216], ["Si", 0.1264, 0.5466, 0.4469], ["O", 0.6733, 0.9336, 0.5345], ["O", 0.2869, 0.8285, 0.1313], ["O", 0.3837, 0.7962, 0.9606], ["O", 0.5673, 0.1913, 0.9771], ["Al", 0.1831, 0.9129, 0.635], ["O", 0.3743, 0.3434, 0.3995], ["O", 0.6111, 0.3358, 0.3114], ["O", 0.7953, 0.0159, 0.7505], ["O", 0.8104, 0.8845, 0.9353], ["Si", 0.0182, 0.3234, 0.5214], ["O", 0.9487, 0.843, 0.0914], ["O", 0.8764, 0.0714, 0.5281], ["Si", 0.5213, 0.6593, 0.3279], ["O", 0.2282, 0.8583, 0.5041], ["O", 0.0443, 0.9577, 0.4146], ["O", 0.4548, 0.9895, 0.9775], ["O", 0.4722, 0.9461, 0.5073], ["O", 0.6236, 0.9648, 0.8848], ["O", 0.2726, 0.2714, 0.5742]]}, "run_times": ["r²SCAN and HSE06 on the channel's crystal in our DFT code (8 atoms): 44 s on 16 vCPUs (Intel Xeon).", "melt, quench and vibrations of the glass with PET-MAD, 6 runs (112 atoms): 2,626 to 3,510 s each on 4 vCPUs (AMD EPYC).", "r²SCAN relaxation of the glass in our DFT code, 6 runs (112 atoms): 91 to 248 s each on 16 vCPUs (AMD EPYC, Intel Xeon).", "levels of the glass in our DFT code, once with HSE06 and twice with dielectric-dependent PBE0, 6 runs (112 atoms): 170 to 353 s each on 16 vCPUs (AMD EPYC, Intel Xeon).", "melt and quench of the insulator on the channel with PET-MAD, 10 runs (244 atoms): 674 to 1,602 s each on 16 vCPUs (AMD EPYC, Intel Xeon).", "r²SCAN relaxation of the stack in our DFT code, 10 runs (244 atoms): 196 to 440 s each on 16 vCPUs (AMD EPYC, Intel Xeon)."]}